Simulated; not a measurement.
{"formula": "RbK2Mn2F7", "space_group": "I4/mmm", "property": "dielectric response", "method": {"name": "r²SCAN+U (U = 1.7 eV on Mn) finite displacements for the vibrations and the Born charges, by forces and Berry phases, and HSE06 perturbation theory for the electronic permittivity, at 0 K, in its magnetic order and averaged over that order's domains", "program": "dft", "known_error": "In our tests of this method on magnetic insulators in which HSE06 gave a value, most of them with a U, the electronic permittivity was typically 5% from the measured one (12 crystals, whose mean errors reached 10%), and the static one typically 7% (15, many measured at room temperature, whose mean errors reached 21%)."}, "notes": ["Perturbation theory here doesn't take r²SCAN with spin, so the electronic permittivity is HSE06's, on the same structure.", "The indices and the reflectance, at normal incidence, hold well below the gap and above the vibrations, and the polarisability is by Clausius and Mossotti's relation. A single permittivity is a mean over directions, and the single index and the reflectance follow from the mean electronic permittivity. The principal indices are listed lowest first, and the birefringence is their spread.", "Tensors have x along a and y in the plane of a and b, and a Born tensor is that of the atom at its site's listed position, with a row for each direction of the field. An element's sites are numbered in the structure's order.", "The listed frequencies are harmonic, at Γ and transverse, with each degenerate set given once. Stability away from Γ wasn't calculated.", "The remaining notes are on the crystal's structure and ground state.", "In our tests on five chlorides and bromides, the gap in r²SCAN with a U was up to 1.5 eV too narrow. We have tested no fluoride, whose gap may be several eV too narrow.", "r²SCAN+U can choose the wrong magnetic order, or give one to a crystal that really has none."], "values": {"static_permittivity": 9.52, "electronic_permittivity": 2.11, "ionic_permittivity": 7.41, "refractive_index": 1.45, "principal_refractive_indices": [1.448, 1.455, 1.455], "birefringence": 0.007, "reflectance_below_the_gap": 0.034, "electronic_polarisability_Å3_per_formula_unit": 12.4, "static_permittivity_tensor": [[11.3, 0, 0], [0, 11.3, 0], [0, 0, 6.0]], "electronic_permittivity_tensor": [[2.12, 0, 0], [0, 2.12, 0], [0, 0, 2.1]], "born_charges_e": [{"site": "Rb", "mean": 1.21, "tensor": [[1.25, 0, 0], [0, 1.25, 0], [0, 0, 1.14]]}, {"site": "K", "mean": 1.18, "tensor": [[1.13, 0, 0], [0, 1.13, 0], [0, 0, 1.28]]}, {"site": "Mn", "mean": 2.29, "tensor": [[2.33, 0, 0], [0, 2.33, 0], [0, 0, 2.2]]}, {"site": "F1", "mean": -1.16, "tensor": [[-0.95, 0, 0], [0, -0.95, 0], [0, 0, -1.59]]}, {"site": "F2", "mean": -1.15, "tensor": [[-0.95, 0, 0], [0, -0.95, 0], [0, 0, -1.55]]}, {"site": "F3", "mean": -1.17, "tensor": [[-1.74, 0, 0], [0, -0.92, 0], [0, 0, -0.85]]}], "infrared_active_frequencies_cm-1": [75, 87, 111, 126, 153, 155, 187, 223, 358, 397, 406], "permittivity_that_each_adds": [1.88, 2.3, 0.1, 0.19, 0.6, 0.06, 1.28, 0.29, 0.31, 0.0, 0.4], "other_optical_frequencies_cm-1": [62, 89, 135, 143, 149, 154, 171, 179, 271, 405, 405], "highest_polar_longitudinal_frequency_cm-1": 478}, "structure": {"cell": {"a": 4.213, "c": 21.635}, "sites": [["Rb", "2a", 0, 0, 0], ["K", "4e", 0, 0, 0.1855], ["Mn", "4e", 0, 0, 0.4008], ["F", "2b", 0, 0, 0.5], ["F", "4e", 0, 0, 0.3044], ["F", "8g", 0, 0.5, 0.0986]], "relaxed_in": "r²SCAN+U (U = 1.7 eV on Mn)", "starting_structure": "a calculated one from the Materials Project"}, "ground_state": {"method": "r²SCAN+U", "program": "dft", "energy_above_hull_meV_per_atom": 0, "magnetic_order": "antiferromagnetic"}, "notes_on_the_results": {"notes": ["Of the 7.41 that the ions add to the mean permittivity, 2.30 comes from the vibration at 87 cm⁻¹ (kinetic energy 49% F and 47% Rb), 1.88 from that at 75 cm⁻¹ (63% K, 23% Rb and 14% F) and 1.28 from that at 187 cm⁻¹ (64% F and 35% Mn). The polar vibrations' mean frequency, weighted by what each adds and taken over inverse squares, is 101 cm⁻¹.", "The lowest optical vibration's kinetic energy is 46% K, 28% Mn and 26% F, and the highest one's 84% F and 16% Mn.", "The structure's symmetry forbids piezoelectricity.", "For comparison, the crystal was relaxed again and calculated wholly in PBEsol, with a U of 3.9 eV on Mn. Its volume there is 0.1% smaller. Its gap on the k-mesh is then 3.96 eV. That gives a mean electronic permittivity of 2.28 and a static one of 12.8, with the lowest vibration at 58 cm⁻¹. That relaxation, and any run in PBEsol with phonons or Berry phases, count in this record's times, but not in its values."]}, "run_times": {"this_property": ["r²SCAN+U finite-difference Γ-point phonons with their ground state (24 atoms, 32 k-points, spin-polarised): 87 s on 16 vCPUs (AMD EPYC).", "r²SCAN+U single point with Berry-phase polarisation, 17 runs (24 atoms, 4×4×4 k-mesh, spin-polarised): 10 to 68 s each on 16 vCPUs, summing to 8.9 min.", "HSE06 single point (24 atoms, 9 k-points, spin-polarised): 46 s on 16 vCPUs (Intel Xeon).", "HSE06 DFPT permittivity and Born charges with their ground state (24 atoms, 9 k-points, further k-points of its own for the field's response, spin-polarised): 3.5 min on 32 vCPUs (Intel Xeon).", "PBEsol+U single point (24 atoms, 32 k-points, spin-polarised): 15 s on 4 vCPUs (AMD EPYC).", "PBEsol+U single point (24 atoms, 100 k-points, spin-polarised): 14 s on 16 vCPUs (AMD EPYC).", "PBEsol+U relaxation (24 atoms, 32 k-points, spin-polarised, 4 steps): 16 s on 16 vCPUs (AMD EPYC).", "PBEsol+U single point with band energies, 2 runs (24 atoms, 100 k-points, spin-polarised): 20 s (bands at 25 k-points) and 31 s (bands at 75 k-points) on 16 vCPUs (AMD EPYC).", "PBEsol+U DFPT Γ-point phonons, permittivity and Born charges with their ground state (24 atoms, 36 k-points, further k-points of its own for the field's response, spin-polarised): 2.4 min on 16 vCPUs (Intel Xeon).", "Together these used 5.8 vCPU-hours."]}}